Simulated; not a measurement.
{"title": "The residual resistivity of amorphous Ta60Al15C25", "composition, at.%": {"Ta": 60.0, "Al": 15.0, "C": 25.0}, "series": ["The residual resistivity of amorphous Ta–Al–C with Ta:Al about 4:1", "The residual resistivity of amorphous Ta–Al–C with about 25 at.% C"], "method": "The Kubo–Greenwood formula, summed by our own script on the levels and velocities of plane-wave PAW DFT in VASP 6.6.1, in r²SCAN, PBEsol and LDA, all on structures that PBEsol relaxed at 520 eV on 2×2×2 k-points. Each method has one self-consistent run on each cell, on 8 other inequivalent k-points, at 400 eV, with a Gaussian smearing of 0.1 eV and the PBE PAW datasets C, Al and Ta. The runs have no spin, and no moments were tried. A periodic cell conducts perfectly by itself, so each one's conductivity, as a mean over directions, was summed with an added scattering rate η of 0.1 to 0.5 eV (a Lorentzian's half width), and fitted to 1/(ρ + aη) + cη. The result is the cells' mean ρ, and the extrapolation is our own. The atoms are at rest, so it leaves out phonons, as well as grain boundaries, surfaces, spin–orbit coupling and localisation beyond the cell.", "structures found by": "Three glasses of 140 atoms in a cube were quenched on the learned potential PET-MAD-XS, which has no spin, with every mass set to 40 u. Each random packing was held at 4200 K for 4 ps, cooled to 1260 K at a fixed volume, in 20 ps, and then further at zero pressure. The learned potential PET-MAD relaxed its atoms, and PBEsol then relaxed those and its volume. That is a far faster quench than any real one, and a deposited film may be less dense, differently ordered, partly crystalline or of several phases.", "our tests": "We haven't tested the size of the glass's cell, or the speed of its quench.", "lab check": "This method missed its lab check on glasses. r²SCAN (or PBEsol, for one with moments) was off by a factor of 1.5 on average, where our limit for passing is 1.35, against the measured resistivities of 14 amorphous alloys of transition metals with Si, Al or N. It was too low for 12 of them, and sevenfold too low for the richest in Si. It also put two of Ti with Si in the wrong order, among three pairs that differ only in composition. All were of two elements, only one had N, and none had Cu, Ru, Rh, Ir, B, C, O or two transition metals.", "results": {"r²SCAN": {"the residual resistivity, in µΩ·cm": 193, "the same from each cell alone, µΩ·cm": [190, 205, 184], "the same from η of 0.2 to 0.6 eV, µΩ·cm": 196, "states at the Fermi level, per eV and atom": 0.45}, "PBEsol": {"the residual resistivity, in µΩ·cm": 186, "the same from each cell alone, µΩ·cm": [186, 196, 177], "the same from η of 0.2 to 0.6 eV, µΩ·cm": 188, "states at the Fermi level, per eV and atom": 0.5}, "LDA": {"the residual resistivity, in µΩ·cm": 184, "the same from each cell alone, µΩ·cm": [184, 193, 175], "the same from η of 0.2 to 0.6 eV, µΩ·cm": 185, "states at the Fermi level, per eV and atom": 0.5}}, "the methods' range, as % of their mean": 5, "each element's rough share of the states at the Fermi level within the atoms' spheres, in r²SCAN, %": {"Ta": 94, "Al": 2, "C": 4}, "the relaxed cells, in PBEsol": {"density, g/cm³": 13.1, "shortest and typical distance from an atom of the first element to the nearest of the second, Å": {"Al–Al": [2.46, 2.66], "Al–C": [1.98, 2.77], "Al–Ta": [2.5, 2.67], "C–C": [2.55, 3.01], "C–Ta": [1.97, 2.11], "Ta–Ta": [2.59, 2.8]}}, "the first cell": {"vectors, Å": [[12.707, 0.0, 0.0], [0.0, 12.707, 0.0], [0.0, 0.0, 12.707]], "atoms, Å": [["C", 7.47, 5.12, 1.51], ["C", 8.82, 10.25, 5.13], ["C", 10.46, 9.13, 12.64], ["C", 10.17, 6.23, 0.85], ["C", 12.6, 8.88, 6.18], ["C", 4.18, 0.32, 3.62], ["C", 4.05, 7.73, 7.11], ["C", 6.47, 6.09, 8.96], ["C", 4.92, 3.15, 3.85], ["C", 6.53, 1.43, 7.09], ["C", 11.49, 0.39, 5.35], ["C", 2.61, 6.48, 9.69], ["C", 5.23, 8.06, 3.12], ["C", 9.17, 11.67, 2.39], ["C", 8.55, 7.3, 11.03], ["C", 1.5, 12.69, 6.01], ["C", 7.31, 6.04, 4.46], ["C", 6.41, 8.75, 5.94], ["C", 4.68, 5.02, 6.41], ["C", 9.29, 3.49, 12.45], ["C", 11.35, 4.57, 5.76], ["C", 4.5, 10.62, 4.41], ["C", 0.16, 4.92, 2.09], ["C", 1.11, 8.3, 2.32], ["C", 11.6, 2.49, 7.7], ["C", 12.43, 5.9, 12.28], ["C", 8.31, 10.82, 8.97], ["C", 6.29, 3.19, 11.95], ["C", 2.69, 4.92, 2.48], ["C", 4.23, 3.83, 9.33], ["C", 8.82, 4.99, 7.45], ["C", 1.93, 11.59, 11.45], ["C", 6.9, 0.15, 11.99], ["C", 4.18, 12.41, 0.63], ["C", 3.09, 7.0, 4.47], ["Al", 1.02, 3.84, 5.5], ["Al", 2.29, 1.41, 9.2], ["Al", 8.99, 2.74, 3.36], ["Al", 1.67, 2.53, 0.16], ["Al", 10.86, 12.7, 10.84], ["Al", 12.68, 1.98, 10.87], ["Al", 0.6, 3.29, 8.28], ["Al", 5.15, 11.88, 7.95], ["Al", 5.67, 0.09, 10.38], ["Al", 9.31, 6.99, 7.17], ["Al", 0.34, 11.54, 2.67], ["Al", 12.35, 1.56, 1.74], ["Al", 9.78, 3.51, 10.4], ["Al", 7.66, 3.07, 1.01], ["Al", 0.78, 6.07, 8.46], ["Al", 4.12, 9.03, 11.28], ["Al", 7.61, 10.2, 1.77], ["Al", 3.27, 0.78, 6.89], ["Al", 10.04, 1.34, 8.37], ["Al", 11.23, 7.12, 8.99], ["Al", 10.73, 7.17, 4.07], ["Ta", 5.13, 11.61, 2.41], ["Ta", 6.81, 5.43, 6.83], ["Ta", 1.97, 11.18, 7.56], ["Ta", 3.75, 6.34, 11.64], ["Ta", 10.49, 9.25, 6.29], ["Ta", 7.6, 10.37, 6.88], ["Ta", 1.73, 5.21, 0.51], ["Ta", 3.27, 1.95, 4.54], ["Ta", 2.71, 0.63, 2.04], ["Ta", 0.23, 12.18, 12.63], ["Ta", 8.58, 5.87, 9.43], ["Ta", 12.54, 11.13, 5.59], ["Ta", 8.94, 8.8, 9.34], ["Ta", 7.75, 1.84, 11.06], ["Ta", 5.13, 7.09, 5.21], ["Ta", 4.11, 6.42, 2.29], ["Ta", 6.06, 1.51, 3.14], ["Ta", 8.41, 11.64, 11.0], ["Ta", 9.16, 4.84, 5.34], ["Ta", 10.74, 2.38, 5.71], ["Ta", 7.94, 3.05, 7.97], ["Ta", 6.38, 7.26, 10.8], ["Ta", 7.67, 0.1, 8.36], ["Ta", 12.33, 6.58, 6.11], ["Ta", 3.26, 8.96, 3.37], ["Ta", 3.61, 4.69, 4.45], ["Ta", 10.41, 11.23, 8.51], ["Ta", 3.08, 0.58, 11.72], ["Ta", 4.39, 5.89, 8.53], ["Ta", 12.19, 6.82, 1.51], ["Ta", 6.59, 4.39, 3.36], ["Ta", 4.08, 3.2, 11.5], ["Ta", 4.52, 9.83, 6.42], ["Ta", 2.02, 8.6, 5.99], ["Ta", 0.02, 8.96, 3.97], ["Ta", 6.32, 7.96, 7.9], ["Ta", 4.0, 3.39, 1.87], ["Ta", 5.61, 2.98, 5.97], ["Ta", 1.39, 3.31, 2.84], ["Ta", 2.86, 10.73, 0.55], ["Ta", 0.57, 12.02, 9.77], ["Ta", 2.52, 6.07, 6.44], ["Ta", 2.3, 7.99, 0.66], ["Ta", 10.51, 0.43, 3.39], ["Ta", 6.32, 10.07, 9.66], ["Ta", 0.17, 9.24, 8.29], ["Ta", 8.21, 7.85, 4.99], ["Ta", 8.28, 9.09, 12.14], ["Ta", 0.52, 1.1, 4.35], ["Ta", 9.25, 5.53, 2.62], ["Ta", 3.2, 3.51, 7.33], ["Ta", 5.5, 1.39, 0.34], ["Ta", 8.05, 1.47, 5.64], ["Ta", 6.26, 4.27, 10.07], ["Ta", 3.45, 11.2, 9.9], ["Ta", 2.63, 11.62, 4.51], ["Ta", 10.17, 11.14, 0.61], ["Ta", 7.88, 11.95, 3.99], ["Ta", 12.52, 0.68, 7.28], ["Ta", 11.28, 4.32, 0.57], ["Ta", 2.21, 4.42, 10.06], ["Ta", 5.46, 12.56, 5.4], ["Ta", 0.9, 7.09, 10.92], ["Ta", 7.97, 0.22, 1.17], ["Ta", 1.3, 6.3, 3.57], ["Ta", 9.7, 8.19, 1.74], ["Ta", 12.14, 4.8, 10.52], ["Ta", 5.71, 5.01, 0.36], ["Ta", 10.64, 7.25, 11.71], ["Ta", 11.56, 4.22, 3.68], ["Ta", 10.11, 1.63, 0.14], ["Ta", 12.45, 9.49, 0.83], ["Ta", 8.53, 5.48, 12.38], ["Ta", 2.99, 8.43, 8.85], ["Ta", 10.24, 10.24, 3.55], ["Ta", 7.02, 7.16, 2.33], ["Ta", 10.82, 4.46, 7.81], ["Ta", 11.28, 9.99, 10.83], ["Ta", 6.27, 9.63, 4.07], ["Ta", 5.16, 1.95, 8.6], ["Ta", 1.36, 9.65, 11.08], ["Ta", 5.14, 8.67, 0.99], ["Ta", 9.83, 12.1, 6.09], ["Ta", 5.74, 11.07, 12.38]]}, "run_times": ["melting and quenching, on the learned potential PET-MAD-XS, 3 runs (140 atoms): 1,213 to 1,226 s each on 4 vCPUs (AMD EPYC).", "relaxations with the learned potential PET-MAD, and not DFT, 3 runs (140 atoms): 28 to 37 s each on 4 vCPUs (AMD EPYC, Intel Xeon).", "PBEsol relaxation, in VASP, 4 runs (140 atoms): 858 to 2,230 s each on 32 vCPUs (AMD EPYC).", "r²SCAN single point with optical matrix elements, in VASP, 3 runs (140 atoms): 551 to 1,062 s each on 32 vCPUs (AMD EPYC).", "PBEsol single point with optical matrix elements, in VASP, 3 runs (140 atoms): 364 to 754 s each on 32 vCPUs (AMD EPYC).", "LDA single point with optical matrix elements, in VASP, 3 runs (140 atoms): 519 to 856 s each on 32 vCPUs (AMD EPYC)."]}